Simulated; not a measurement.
{"formula": "NaSr3Cl7", "space_group": "Cmcm", "property": "refractive index and optical absorption", "method": {"name": "r²SCAN+rVV10 by independent particles, moved to HSE06's gap, without excitons, local fields, phonons or spin–orbit coupling", "program": "dft", "known_error": "In our tests on 54 crystals with direct gaps over 1.2 eV, it missed the refractive index measured below the gap by 3% on average, while Abbe numbers were about a quarter too high, and absorption near the edge was often only half the measured."}, "notes": ["The onsets rest on HSE06's gap, which is too narrow in such halides, and leave out excitons, which lower a real edge and so take back part of that error. In our tests on five, that gap lay from 1.5 eV under the measured edge of absorption to 0.3 above it.", "The remaining notes are on the crystal's structure and ground state.", "The gap of a halide in r²SCAN+rVV10 is typically 25 to 35% too narrow, by our tests."], "values": {"refractive_index_at_long_wavelengths": 1.65, "electronic_permittivity": 2.71, "refractive_index_at_589_nm": 1.67, "refractive_index_at_589_nm_by_polarisation": {"along a": 1.66, "along b": 1.67, "along c": 1.67}, "birefringence_at_long_wavelengths": 0.007, "birefringence_at_589_nm": 0.008, "abbe_number": 48, "onset_of_direct_absorption_at_1_per_μm_eV": 6.31, "onset_above_band_gap_eV": 0.28, "onset_of_direct_absorption_at_10_per_μm_eV": 7.48, "direct_absorption_at_589_nm_per_μm": 0, "efficiency_of_an_ideal_solar_cell_0.5_μm_thick_by_direct_absorption_percent": 0.0}, "structure": {"cell": {"a": 9.824, "b": 13.552, "c": 9.5}, "sites": [["Na", "4a", 0, 0, 0], ["Sr", "4b", 0, 0.5, 0], ["Sr", "8g", 0.2255, 0.2286, 0.25], ["Cl", "4c", 0, 0.0922, 0.25], ["Cl", "4c", 0, 0.3688, 0.25], ["Cl", "4c", 0, 0.6371, 0.25], ["Cl", "16h", 0.2334, 0.1239, 0.5266]], "relaxed_in": "r²SCAN+rVV10", "starting_structure": "a calculated one from the Alexandria database"}, "ground_state": {"method": "r²SCAN+rVV10", "program": "dft", "energy_above_hull_meV_per_atom": 63, "magnetic_order": "none"}, "notes_on_the_results": {"notes": ["Every transition is moved up by 0.82 eV, which makes the least direct gap 6.03 eV, as in HSE06. That is also its band gap.", "The transition across r²SCAN+rVV10's least direct gap, at Γ, is weak: its Kane energy 2|p|²/m is 0.84 eV, as a mean over polarisations (0.00 along a, 2.5 along b and 0.00 along c). The first transition at that point whose mean Kane energy is 1 eV or more lies 0.31 eV higher.", "Some polarisation reaches 1 per μm at 6.08 eV, and at 6.39 eV all of them do, a spread of 0.31 eV. By axis, it is first reached at 6.37 eV along a, 6.08 eV along b and 6.39 eV along c.", "Up to 13 eV, the mean ε₂, smoothed by 0.1 eV, has a peak of 5.6 at 9.0 eV."]}, "run_times": {"this_property": ["HSE06 single point with band energies (22 atoms, 8 k-points, bands at 4 k-points): 63 s on 16 vCPUs (Intel Xeon).", "r²SCAN+rVV10 single point with independent-particle optics (22 atoms, 36 k-points, 230 bands, k·p interpolation between the k-points): 4.5 min on 4 vCPUs (Intel Xeon).", "r²SCAN+rVV10 single point with independent-particle optics (22 atoms, 36 k-points, 1 k-point for the optics, 92 empty bands): 25 s on 16 vCPUs (Intel Xeon).", "Together these used 42 vCPU-minutes."]}}